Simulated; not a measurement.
{"formula": "NaCrP2S7", "space_group": "C2", "property": "magnetic ground state among collinear orders", "method": {"name": "r²SCAN", "program": "dft", "known_error": "On insulators without a U in our tests, it told rightly whether a magnet has a net moment or is an antiferromagnet in 124 of 135, missed measured ordered moments by 0.4 μB on average, and gave an order to 9 of 22 that really have none. Its competing phases and elements may have used any of our builds. Put on one zero, their energies agreed within 0.13 meV per atom in nine of ten, but about one magnetic run in fifty ended in another state."}, "notes": ["The moments are spins alone, and a site's is that within a sphere whose radius is about 0.4 of its atom's shortest bond."], "caution": "Some of these results are doubtful; see the notes after them.", "values": {"magnetic_order": "antiferromagnetic", "kind_of_order_is_decided_in_this_method": true, "net_moment_μB_per_formula_unit": 0.0, "site_moments_μB": {"Cr": [2.72, -2.72]}, "list_of_orders": [{"order": "the ground state's order (spins opposed in all of the Cr–Cr pairs at 6.39 Å and all at 6.47 Å)", "energy_meV_per_magnetic_atom": -5.9}, {"order": "spins opposed in none of the Cr–Cr pairs at 6.39 Å and all at 6.47 Å", "energy_meV_per_magnetic_atom": -5.6}, {"order": "spins opposed in none of the Cr–Cr pairs at 6.39 Å and half at 6.47 Å", "energy_meV_per_magnetic_atom": -4.1}, {"order": "spins opposed in all of the Cr–Cr pairs at 6.39 Å and half at 6.47 Å", "energy_meV_per_magnetic_atom": -4.0}, {"order": "parallel spins", "energy_meV_per_magnetic_atom": 0}]}, "structure": {"cell": {"a": 8.596, "b": 9.682, "c": 6.387, "beta": 101.34}, "sites": [["Na", "2a", 0, 0, 0], ["Cr", "2b", 0, 0.3029, 0.5], ["P", "4c", 0.205, 0.6506, 0.5763], ["S", "2b", 0, 0.7786, 0.5], ["S", "4c", 0.1641, 0.4746, 0.7254], ["S", "4c", 0.1483, 0.2754, 0.2194], ["S", "4c", 0.1896, 0.1351, 0.6797]], "relaxed_in": "r²SCAN", "starting_structure": "a calculated one from the Open Quantum Materials Database"}, "ground_state": {"method": "r²SCAN", "program": "dft", "energy_above_hull_meV_per_atom": 22}, "notes_on_the_results": {"notes": ["By their coarse meshes of k-points, the list's energies can be several meV off.", "The crystal's relaxation moved far from the starting structure.", "Spins are opposed in all of the Cr–Cr pairs at 6.39 Å and in all at 6.47 Å. With its spins parallel, the net moment is 3.00 μB per formula unit, which counts the spin outside the spheres too.", "This is the lowest state found from seven collinear starts. The list's distances and energies, per Cr, are from rougher runs with fewer k-points, on the structure relaxed from parallel spins. With the full k-points, and relaxed only where that promised a gain, this state lies 5.8 meV per Cr below parallel spins. Relaxing this order promised next to no gain, so its structure is the one to which the parallel start relaxed. The list leaves out further states, from 0.0 up.", "Without a U, the gap in r²SCAN of a compound with moments on an open d shell can be several times too narrow."]}}